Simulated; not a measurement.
{"formula": "ErGa3", "space_group": "Pm-3m", "property": "electron–phonon coupling and superconductivity", "method": {"name": "Harmonic phonons and their coupling to the electrons by linear response in r²SCAN, without spin–orbit coupling, and then the isotropic Eliashberg equations, with an assumed μ* of 0.13, the conventional value (arXiv:cond-mat/9604124), which we take at the phonons' root mean square energy", "program": "our DFT code", "known_error": "In our tests on 39 superconductors it gave 0.3 to 5.5 times the measured transition temperature, and typically 1.3 times, on 20 its λ was typically 1.5 times the value inferred from experiment, and a few metals that hardly superconduct, or don't, got transitions of up to 12 K, but no crystal in those tests has 4f moments."}, "notes": ["The mesh of phonons stands for a supercell 13 Å wide. The electrons' smearing of 0.4 eV, with which the phonons were calculated, can hide a weak charge-density wave. For the sums over the Fermi surface, the phonons and their coupling were interpolated onto a much denser mesh.", "The 4f moments of Er, which would break the pairs and could remove any transition, are left out.", "Our own script gets the gap at 0 K, which is Δ and not 2Δ, from the isotropic transition by Mitrović's fit, the coherence length from that gap, and the penetration depth from λ and the plasma energy, as means over directions for a crystal without defects.", "The remaining notes are on the crystal's structure and ground state.", "A real form can lie above another if it is made at high pressure or temperature. DFT can also misrank two forms, as r²SCAN puts rutile above anatase, and hcp Co above bcc.", "Er is calculated as trivalent, with its 4f electrons held in the core, so their moment and levels are left out. Its PAW file is pslibrary's, regenerated with an added f projector that was set by agreement with VASP."], "caution": "Some of these results are doubtful; see the notes after them.", "structure": {"cell": {"a": 4.204}, "sites": [["Er", "1a", 0, 0, 0], ["Ga", "3c", 0, 0.5, 0.5]], "relaxed_in": "r²SCAN", "starting_structure": "a measured one from the Crystallography Open Database"}, "values": {"electron_phonon_coupling_lambda": 0.68, "lambda_by_the_element_that_moves": {"Er": 0.18, "Ga": 0.5}, "three_lowest_branches_share_of_lambda_percent": 35, "most_strongly_coupled_share_of_the_zone_that_gives_half_of_lambda_percent": 45, "superconducting_temperature_without_4f_moments_K": 3.2, "superconducting_temperature_at_other_mu_star_without_4f_moments_K": {"0.10": 4.4, "0.16": 2.2}, "superconducting_temperature_anisotropic_without_4f_moments_K": 3.3, "superconducting_temperature_by_mcmillans_formula_without_4f_moments_K": 3.4, "superconducting_temperature_by_allen_and_dynes_formula_without_4f_moments_K": 3.5, "superconducting_gap_without_4f_moments_meV": 0.49, "gap_spread_without_4f_moments_percent": 27, "london_penetration_depth_without_4f_moments_nm": 35, "coherence_length_without_4f_moments_nm": 240, "sommerfeld_coefficient_with_phonon_enhancement_mJ_per_K2_per_mol_of_formula_units": 6.9, "states_of_both_spins_at_fermi_level_per_eV_per_atom": 0.44, "plasma_energy_eV": 7.4, "root_mean_square_fermi_speed_1e6_m_per_s": 0.94, "coupling_weighted_logarithmic_mean_phonon_energy_meV": 12, "coupling_weighted_root_mean_square_phonon_energy_meV": 14, "lambda_times_mean_square_phonon_energy_meV2": 140, "phonon_energy_below_which_half_of_lambda_lies_meV": 12, "highest_phonon_energy_meV": 24}, "ground_state": {"method": "r²SCAN", "program": "our DFT code", "energy_above_hull_meV_per_atom": 16, "magnetic_order_without_4f_moments": "none"}, "notes_on_the_results": {"notes": ["The density of states is averaged over much less than 0.1 eV, and a mean over that range differs from it.", "The anisotropic transition temperature is from equations that let the gap vary over the Fermi surface, and follow the density of states away from the Fermi level. At a quarter of that temperature, the middle 90% of the states at the Fermi level have gaps of 0.42 to 0.55 meV, a spread of 27% of their mean.", "With an eighth of the points on the mesh for the Fermi surface, λ comes out 9% higher, and the transition 0.9 K higher. That is usually mostly the coarser mesh's own error, and no error bar. The full mesh's density of states is within 3% of the converged one. There were 2 runs, in which the phonons' mesh, the k-points and the Fermi surface's mesh stood for supercells of the following widths. At 13, 38 and 101 Å, the Fermi surface wasn't well resolved, and λ was 0.65. The run at 13, 38 and 135 Å gave this result. The phonons' own mesh wasn't refined. The phonons were calculated directly at none of the wavevectors that would double the primitive cell, so an instability there could be missed.", "The remaining notes are on the crystal's structure and ground state.", "The crystal lies 16 meV per atom above another structure of this formula, one built by analogy with a form of DyGa₃, in space group P6_3/mmc."]}, "run_times": {"this_property": ["Our DFT code, r²SCAN single point (4 atoms, 128 k-points): 2 s on 4 vCPUs (AMD EPYC 9R45).", "Our DFT code, r²SCAN relaxation, 2 runs (4 atoms, 3 steps): 5 s (2,916 k-points) and 8 s (500 k-points) on 4 vCPUs (Intel Xeon).", "Our DFT code, r²SCAN DFPT electron–phonon coupling with its ground state, Boltzmann resistivity and Eliashberg equations, 2 runs (4 atoms, 9×9×9 k-mesh, 3×3×3 q-mesh): 8.9 min (32×32×32 fine k- and q-mesh) and 9.9 min (24×24×24 fine k- and q-mesh) on 16 vCPUs (AMD EPYC).", "Together these used 5.0 vCPU-hours."]}}